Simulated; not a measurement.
{"formula": "BiFeO3", "space_group": "R3m", "property": "band gap and magnetic moments under pressure", "method": {"name": "r²SCAN+U (U = 2.5 eV on Fe), from cells of slightly less and more volume with the shape and atoms relaxed, at 0 K", "program": "dft", "known_error": "In our tests of r²SCAN on nine mostly stiff crystals without moments, the gap's dE/d ln V was on average 1.0 eV from the measured one and its dE/dP 7 meV per GPa, though a soft crystal's error per GPa can be many times that, and those tests say nothing of a magnet's slopes."}, "notes": ["The slopes leave out spin–orbit coupling, which can change them.", "The remaining notes are on the crystal's structure and ground state.", "A real form can lie above another if it is made at high pressure or temperature. DFT can also misrank two forms, as r²SCAN puts rutile above anatase, and hcp Co above bcc.", "In our tests on oxides, the gap in r²SCAN with a U missed measured ones by 0.5 eV on average, and was about as often too wide as too narrow.", "r²SCAN+U can choose the wrong magnetic order, or give one to a crystal that really has none."], "caution": "Some of these results are doubtful; see the notes after them.", "structure": {"cell": {"a": 5.626, "c": 7.113}, "sites": [["Bi", "3a", 0, 0, 0], ["Fe", "3a", 0, 0, 0.4245], ["O", "9b", 0.1575, 0.8425, 0.2181]], "relaxed_in": "r²SCAN+U (U = 2.5 eV on Fe)", "starting_structure": "a calculated one from the Materials Project"}, "values": {"gap_slope_with_pressure_meV_per_GPa": null, "gap_slope_with_log_volume_eV": null, "least_direct_gap_slope_with_log_volume_eV": null, "log_moment_slope_with_log_volume": 0.17, "hydrostatic_bulk_modulus_GPa": 101}, "measured": ["Measured on BiFeO3 (R3c): bulk modulus 100 GPa (powder, synchrotron XRD in a diamond anvil cell at room temperature)."], "ground_state": {"method": "r²SCAN+U", "program": "dft", "energy_above_hull_meV_per_atom": 23, "band_gap_eV": 2.69, "band_gap_with_spin_orbit_eV": 2.6, "magnetic_order": "antiferromagnetic"}, "notes_on_the_results": {"notes": ["With 2% less and more volume (steps of 0.02 in ln V), and the shape and atoms relaxed, in the same magnetic order, the pressure changes by +2.13 and −1.92 GPa, which is a bulk modulus of 101 GPa. Each 1% of volume changes a by 0.27% and c by 0.46%.", "The r²SCAN+U gap changes by −26 meV when squeezed and by +17 meV when stretched. Those make no single slope. The squeezed side alone gives a dE/d ln V of 1.28 eV and the stretched side 0.87, and neither counts as a result.", "The least direct gap changes by −26 meV when squeezed and by +17 meV when stretched. Those make no single slope. The squeezed side alone gives a dE/d ln V of 1.28 eV and the stretched side 0.87, and neither counts as a result.", "The integral of the spin density's size, which is 0.90 μB per atom, changes by −0.33% when squeezed and by +0.36% when stretched, so d ln m/d ln V is 0.17.", "The remaining notes are on the crystal's structure and ground state.", "Another structure of this formula, a measured one (COD 2102909) in space group R3c, lies 20 meV per atom below the crystal."]}, "run_times": {"this_property": ["r²SCAN+U relaxation in a fixed cell, 5 runs (10 atoms, 7×7×7 k-mesh, spin-polarised): from 12 s (1 step) to 61 s (6 steps) on 16 vCPUs, summing to 2.8 min.", "r²SCAN+U single point with band energies, 3 runs (10 atoms, 7×7×7 k-mesh, spin-polarised): from 10 s (bands at 39 k-points) to 34 s (bands at 36 k-points) on 16 vCPUs, summing to 66 s.", "Together these used 63 vCPU-minutes."]}}